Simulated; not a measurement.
{"formula": "Ag4CdCl8", "space_group": "R-3", "property": "band gap", "method": {"name": "HSE06, without phonons or spin–orbit coupling", "program": "dft", "known_error": "In our tests HSE06 and r²SCAN disagreed on which magnets are half-metals, as on Co₂MnSi and Co₂FeSi, and we have no test of one spin's gap against measurement."}, "notes": ["HSE06 exaggerates a metal's splitting of the spins, and can make a half-metal of one that really has no such gap, or no moments.", "The calculation keeps the crystal's symmetry, so it could miss a gap that needs orbitals or charges to order, or atoms to pair.", "The remaining notes are on the crystal's structure and ground state.", "Without a U, r²SCAN+rVV10 can turn an insulating oxide or halide with moments into a metal.", "r²SCAN+rVV10 can give a metal moments that are too large, or that the real one lacks, and can choose the wrong order."], "values": {"band_gap_eV": 0.0, "gap_of_one_spin_eV": 3.18, "sizes_of_the_largest_moments_within_atomic_spheres_μB": {"Ag": 0.28, "Cl": 0.26}}, "structure": {"cell": {"a": 7.624, "c": 18.218}, "sites": [["Ag", "3a", 0, 0, 0], ["Ag", "9e", 0.5, 0, 0], ["Cd", "3b", 0, 0, 0.5], ["Cl", "6c", 0, 0, 0.2623], ["Cl", "18f", 0.002, 0.4658, 0.2462]], "relaxed_in": "r²SCAN+rVV10", "starting_structure": "a calculated one from the Alexandria database"}, "ground_state": {"method": "r²SCAN+rVV10", "program": "dft", "energy_above_hull_meV_per_atom": 50, "band_gap_eV": 0.0, "magnetic_order": "ferromagnetic"}, "notes_on_the_results": {"notes": ["It is a half-metal in HSE06: the majority spin has a gap of 3.18 eV, with the Fermi level about 0.8 eV above the gap's lower edge.", "In r²SCAN+rVV10 it is a half-metal too.", "The remaining notes are on the crystal's structure and ground state.", "The crystal's relaxation began in space group P-1 with 13 atoms in the primitive cell, and ended within 0.03 Å of the higher symmetry of space group R-3."]}, "run_times": {"this_property": ["HSE06 single point with band energies (13 atoms, 60 k-points, bands at 14 k-points, spin-polarised): 91 s on 32 vCPUs (Intel Xeon).", "PBEsol+U single point (13 atoms, 12 k-points, spin-polarised): 9 s on 4 vCPUs (Intel Xeon).", "HSE06 single point (13 atoms, 60 k-points, spin-polarised): 59 s on 32 vCPUs (Intel Xeon).", "Together these used 81 vCPU-minutes."]}}